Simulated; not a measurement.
{"formula": "C17H9ClO3", "space_group": "P-1", "property": "band gap", "method": {"name": "HSE06, without phonons or spin–orbit coupling, but for the values that name the coupling", "program": "dft", "known_error": ""}, "notes": ["HSE06's band edges were sought on its k-mesh, at points where the ground state's bands lie at or near their edges, and where its own levels pointed to a narrower gap. So a place that symmetry doesn't fix is usually taken from those bands, and is only rough.", "Coordinates of k are in the reciprocal axes of the conventional cell."], "values": {"band_gap_eV": 3.34, "gap_type": "indirect", "valence_top_at": "zone-boundary point k = (0.5, 0, 0)", "conduction_bottom_at": "zone-boundary point k = (0.5, 0.5, 0.5)", "least_direct_gap_eV": 3.43, "least_direct_gap_at": "near k = (0.28, 0.55, 0.4)", "band_gap_with_spin_orbit_eV": 3.34}, "structure": {"cell": {"a": 8.178, "b": 8.544, "c": 10.671, "alpha": 68.53, "beta": 78.45, "gamma": 68.15}, "sites": [["C", "2i", 0.0251, 0.0719, 0.2507], ["C", "2i", 0.0737, 0.1997, 0.5385], ["C", "2i", 0.0952, 0.8088, 0.4494], ["C", "2i", 0.143, 0.944, 0.3449], ["C", "2i", 0.1416, 0.9401, 0.7358], ["C", "2i", 0.1791, 0.7219, 0.0686], ["C", "2i", 0.1923, 0.0732, 0.6328], ["C", "2i", 0.2113, 0.5604, 0.0573], ["C", "2i", 0.2366, 0.8578, 0.9613], ["C", "2i", 0.2957, 0.8253, 0.8225], ["C", "2i", 0.302, 0.5098, 0.9401], ["C", "2i", 0.3439, 0.3355, 0.9397], ["C", "2i", 0.352, 0.6349, 0.8258], ["C", "2i", 0.3757, 0.0476, 0.6462], ["C", "2i", 0.4322, 0.2872, 0.8274], ["C", "2i", 0.4401, 0.5866, 0.7134], ["C", "2i", 0.4796, 0.4129, 0.7143], ["H", "2i", 0.0635, 0.1755, 0.1691], ["H", "2i", 0.1174, 0.7529, 0.1603], ["H", "2i", 0.1721, 0.459, 0.1411], ["H", "2i", 0.188, 0.7117, 0.523], ["H", "2i", 0.2749, 0.9488, 0.3396], ["H", "2i", 0.3074, 0.2373, 0.028], ["H", "2i", 0.4631, 0.1518, 0.8293], ["H", "2i", 0.4788, 0.6833, 0.6252], ["H", "2i", 0.4531, 0.6241, 0.374], ["O", "2i", 0.2321, 0.9969, 0.971], ["O", "2i", 0.433, 0.9012, 0.7561], ["O", "2i", 0.4719, 0.1308, 0.5793], ["Cl", "2i", 0.1363, 0.3615, 0.4065]], "relaxed_in": "r²SCAN+rVV10", "starting_structure": "a measured one from the Crystallography Open Database"}, "ground_state": {"method": "r²SCAN+rVV10", "program": "dft", "energy_above_hull_meV_per_atom": 265, "band_gap_eV": 2.62, "magnetic_order": "none"}, "notes_on_the_results": {"notes": ["Spin–orbit coupling doesn't change the gap in r²SCAN on this structure, and so is taken not to change HSE06's."]}, "run_times": {"this_property": ["HSE06 single point with band energies (60 atoms, 18 k-points, bands at 8 k-points): 1.8 min on 32 vCPUs (Intel Xeon).", "r²SCAN single point, 2 runs (60 atoms): 5 s (18 k-points) and 30 s (75 k-points) on 16 vCPUs.", "r²SCAN single point with band energies, 3 runs (60 atoms, 18 k-points): from 11 s (bands at 30 k-points) to 20 s (bands at 98 k-points) on 16 vCPUs (AMD EPYC), summing to 46 s.", "r²SCAN+SOC single point with band energies (60 atoms, 18 k-points, with a search for the band edges over many further k-points): 28 s on 16 vCPUs (AMD EPYC).", "Together these used 86 vCPU-minutes.", "Of these, the runs added for a study of the band edges with spin–orbit coupling (methods run: r²SCAN, r²SCAN+SOC) used 29 vCPU-minutes.", "A calculation may also rest on runs that weren't added for it."]}}